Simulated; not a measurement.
{"material": "amorphous Hf₀.₉Sc₀.₁O₁.₉₅ on AlGaAs₂", "family": "amorphous insulators on silicon, germanium and other cubic channels", "design": {"channel": "AlGaAs2", "host": "Hf", "guest": "Sc", "share": 0.1, "nitrogen": 0}, "what": "one periodic stack of amorphous Hf₀.₉Sc₀.₁O₁.₉₅ and AlGaAs₂(001), with two interfaces", "formula": "Al24Ga24Hf39Sc4As40O96", "method": "A stack is periodic, with two abrupt interfaces on AlGaAs₂(001), and has no native oxide, interlayer, hydrogen or fixed charge. Both of the channel's faces end in Al and Ga. The insulator has just enough extra anions to take the electrons of the faces' cut bonds. The channel is an unstrained, ordered cell of eight atoms, and not a random alloy. The insulator was melted and quenched between the faces by the learned potential PET-MAD, with every mass set to 25 u, under restraints that keep the channel whole, its back bonds free of anions, the anions apart and the film unpolarised. Then r²SCAN relaxed it for up to about eight steps at one k-point, with the channel's inner planes held, and lined up the two sides by the potentials at their atoms. The insulator's edges are medians over 6 cells of the glass alone, which PET-MAD quenched and r²SCAN relaxed. They are from PBE0 with 1/ε∞ of exact exchange, in one snapshot of PET-MAD's zero-point and 300 K vibrations. The channel's edges are HSE06's at r²SCAN's lattice, with the valence edge raised as spin–orbit coupling raises r²SCAN's. The code is our DFT code, but for the channel's lattice and spin–orbit shift and the glass's ε∞, which are VASP's.", "check_against_measurements": {"summary": "This method failed its check, against internal photoemission from one group on 12 channels and photoemission from seven groups on silicon. Between channels, a change in the insulator's conduction edge over the channel's valence edge was 0.68 eV off (root mean square), where 0.5 was allowed and predicting no change gives 0.70. A change of insulator was 0.69 eV off for electrons, against 0.64, and 0.87 for holes, against 0.92. Without silica, both were about twice as far off as predicting no change. Against internal photoemission, the conduction edges of insulators other than silica lay 0.5 eV too low on silicon, on average, and 0.5 eV too high on germanium. Barriers for holes were 0.7 eV too high on average, and Al₂O₃'s and HfO₂'s on silicon 0.9 to 2.3 eV too high. Nine of the alloy channels weren't compared, SiGe among them. The channel's gap, which the barrier for electrons subtracts, is unchecked, as are the density, the permittivity and the bonds.", "properties": {}}, "caveats": ["The potential feels no long-range field, and it sets where the ions near the interface end up, and so the interface's dipole. Melting eight pairs again in r²SCAN moved their mean barriers by up to 0.7 eV, and the standard errors leave that out.", "A stack has a gap if r²SCAN gives it over 0.3 eV at its one k-point. The others are averaged in, and the mean is unsound if they are the majority.", "By our own rule, a cell is partly crystallised if its cations' strongest Bragg peak is over half a perfect crystal's. Glassy ones have 0.15 to 0.4 of it, and some lie between.", "The hybrid's gaps of these glasses can miss those of real films by about 2 eV either way. Silica's is 9.9 eV against a measured 8.9 (Afanas'ev and Stesmans, 2000)."], "this_stack": {"electron_barrier_ev": 1.454, "hole_barrier_ev": 2.872, "r2scan_gap_at_one_k_point_ev": 1.908}, "mean_of_all_stacks": {"electron_barrier_ev": 1.305, "hole_barrier_ev": 3.021, "percent_with_a_gap": 100.0}, "partly_crystallised": false, "strongest_bragg_peak_of_the_cations": 0.312, "mean_atom_of_the_channel_faces": {"bonds_to_insulator_anions": 2.062, "bonds_to_insulator_cations": 0.0, "bonds_along_the_face": 0.0, "share_with_under_four_bonds": 0.0}, "largest_force_left_ev_angstrom": 0.065, "quench_ps": 13.8, "structure_from_learned_potential": {"lattice_angstrom": [[11.347, 0.0, 0.0], [0.0, 11.347, 0.0], [0.0, 0.0, 30.852]], "sites_fractional": [["Al", 0.0388, 0.0378, 0.4608], ["Ga", 0.2213, 0.2506, 0.445], ["Al", 0.0222, 0.5421, 0.4701], ["Ga", 0.2518, 0.7357, 0.4536], ["Al", 0.5139, 0.0301, 0.4687], ["Ga", 0.7497, 0.1985, 0.4686], ["Al", 0.4435, 0.4365, 0.4491], ["Ga", 0.7591, 0.7664, 0.4749], ["As", 0.1022, 0.3937, 0.4092], ["As", 0.3746, 0.1225, 0.4146], ["As", 0.1322, 0.8822, 0.4146], ["As", 0.3821, 0.6159, 0.4099], ["As", 0.6304, 0.3579, 0.4198], ["As", 0.8795, 0.1157, 0.4133], ["As", 0.6184, 0.8765, 0.4228], ["As", 0.8753, 0.6369, 0.421], ["Al", 0.995, 0.2514, 0.3671], ["Ga", 0.2543, 0.9991, 0.3669], ["Al", 0.9997, 0.7538, 0.3702], ["Ga", 0.2448, 0.4981, 0.3657], ["Al", 0.5027, 0.2478, 0.3687], ["Ga", 0.7451, 0.9925, 0.3702], ["Al", 0.5053, 0.7529, 0.3693], ["Ga", 0.7491, 0.5006, 0.3728], ["As", 0.1246, 0.125, 0.3218], ["As", 0.3754, 0.375, 0.3218], ["As", 0.1246, 0.625, 0.3218], ["As", 0.3754, 0.875, 0.3218], ["As", 0.6246, 0.125, 0.3218], ["As", 0.8754, 0.375, 0.3218], ["As", 0.6246, 0.625, 0.3218], ["As", 0.8754, 0.875, 0.3218], ["Al", 0.0, 0.0, 0.2758], ["Ga", 0.25, 0.25, 0.2758], ["Al", 0.0, 0.5, 0.2758], ["Ga", 0.25, 0.75, 0.2758], ["Al", 0.5, 0.0, 0.2758], ["Ga", 0.75, 0.25, 0.2758], ["Al", 0.5, 0.5, 0.2758], ["Ga", 0.75, 0.75, 0.2758], ["As", 0.1246, 0.375, 0.2299], ["As", 0.3754, 0.125, 0.2299], ["As", 0.1246, 0.875, 0.2299], ["As", 0.3754, 0.625, 0.2299], ["As", 0.6246, 0.375, 0.2299], ["As", 0.8754, 0.125, 0.2299], ["As", 0.6246, 0.875, 0.2299], ["As", 0.8754, 0.625, 0.2299], ["Al", 0.0, 0.25, 0.1839], ["Ga", 0.25, 0.0, 0.1839], ["Al", 0.0, 0.75, 0.1839], ["Ga", 0.25, 0.5, 0.1839], ["Al", 0.5, 0.25, 0.1839], ["Ga", 0.75, 0.0, 0.1839], ["Al", 0.5, 0.75, 0.1839], ["Ga", 0.75, 0.5, 0.1839], ["As", 0.1246, 0.125, 0.1379], ["As", 0.3754, 0.375, 0.1379], ["As", 0.1246, 0.625, 0.1379], ["As", 0.3754, 0.875, 0.1379], ["As", 0.6246, 0.125, 0.1379], ["As", 0.8754, 0.375, 0.1379], ["As", 0.6246, 0.625, 0.1379], ["As", 0.8754, 0.875, 0.1379], ["Al", 0.0018, 0.0013, 0.0892], ["Ga", 0.2516, 0.2493, 0.0918], ["Al", 0.9916, 0.5074, 0.0939], ["Ga", 0.2508, 0.7497, 0.0904], ["Al", 0.503, 0.002, 0.092], ["Ga", 0.7443, 0.2485, 0.089], ["Al", 0.4999, 0.501, 0.0879], ["Ga", 0.7471, 0.7472, 0.0916], ["As", 0.1179, 0.382, 0.0535], ["As", 0.3852, 0.1281, 0.044], ["As", 0.1265, 0.8712, 0.0421], ["As", 0.3742, 0.6295, 0.0404], ["As", 0.6233, 0.3736, 0.0378], ["As", 0.8692, 0.1207, 0.0425], ["As", 0.6234, 0.8733, 0.0466], ["As", 0.8661, 0.62, 0.0442], ["Al", 0.9859, 0.2722, 0.0047], ["Ga", 0.2768, 0.9823, 0.0011], ["Al", 0.0026, 0.7309, 0.9985], ["Ga", 0.2136, 0.5205, 0.0049], ["Al", 0.5072, 0.2416, 0.9888], ["Ga", 0.7845, 0.9498, 0.0013], ["Al", 0.4862, 0.7766, 0.9953], ["Ga", 0.7741, 0.4744, 0.9913], ["O", 0.3755, 0.6726, 0.6881], ["Hf", 0.0769, 0.7184, 0.8653], ["O", 0.4497, 0.9858, 0.5179], ["O", 0.2491, 0.6822, 0.833], ["O", 0.585, 0.8315, 0.8062], ["O", 0.0516, 0.0518, 0.7545], ["Sc", 0.2098, 0.9916, 0.7858], ["O", 0.2062, 0.5976, 0.7432], ["Hf", 0.409, 0.2291, 0.7479], ["O", 0.281, 0.3765, 0.7418], ["O", 0.9822, 0.9584, 0.5026], ["Hf", 0.0757, 0.2969, 0.8534], ["O", 0.943, 0.8285, 0.8582], ["Hf", 0.5872, 0.5565, 0.5395], ["O", 0.5036, 0.7069, 0.5224], ["O", 0.5483, 0.3851, 0.8803], ["O", 0.3808, 0.8727, 0.9721], ["Hf", 0.4132, 0.8271, 0.5521], ["Hf", 0.0335, 0.2673, 0.5362], ["Hf", 0.8762, 0.0065, 0.5488], ["O", 0.7269, 0.4306, 0.5455], ["Sc", 0.7723, 0.2783, 0.5777], ["Hf", 0.3246, 0.4216, 0.538], ["O", 0.417, 0.5795, 0.7774], ["O", 0.7363, 0.1964, 0.871], ["O", 0.9334, 0.5204, 0.7404], ["O", 0.729, 0.0975, 0.5761], ["O", 0.8631, 0.655, 0.6004], ["O", 0.3768, 0.0693, 0.786], ["O", 0.0496, 0.9398, 0.6592], ["O", 0.2145, 0.4312, 0.9509], ["Hf", 0.1469, 0.0075, 0.6097], ["O", 0.0588, 0.2829, 0.9176], ["O", 0.4034, 0.2658, 0.676], ["O", 0.2655, 0.4627, 0.6587], ["O", 0.6489, 0.0801, 0.786], ["O", 0.7167, 0.4976, 0.9315], ["O", 0.1798, 0.1774, 0.8148], ["O", 0.352, 0.454, 0.8411], ["Hf", 0.88, 0.5237, 0.5546], ["Hf", 0.733, 0.3718, 0.8798], ["Sc", 0.5303, 0.6791, 0.6479], ["Hf", 0.5214, 0.9674, 0.7656], ["O", 0.2563, 0.5709, 0.5599], ["O", 0.2604, 0.9794, 0.8497], ["O", 0.3834, 0.7228, 0.6075], ["O", 0.9156, 0.3901, 0.9732], ["Hf", 0.9588, 0.9352, 0.7196], ["O", 0.6767, 0.3117, 0.6281], ["O", 0.3634, 0.8445, 0.772], ["Hf", 0.2152, 0.5231, 0.8055], ["Hf", 0.3552, 0.1424, 0.8474], ["O", 0.985, 0.4236, 0.5056], ["O", 0.7398, 0.6489, 0.5227], ["Hf", 0.3904, 0.0785, 0.6541], ["O", 0.3235, 0.9777, 0.5983], ["O", 0.0759, 0.391, 0.7954], ["O", 0.8481, 0.9285, 0.7812], ["O", 0.5936, 0.7265, 0.961], ["Hf", 0.5942, 0.6279, 0.9102], ["O", 0.392, 0.2921, 0.9555], ["O", 0.0404, 0.622, 0.8056], ["O", 0.8677, 0.8856, 0.5992], ["Hf", 0.0397, 0.6572, 0.7364], ["O", 0.715, 0.4263, 0.8189], ["O", 0.027, 0.103, 0.574], ["Hf", 0.2493, 0.6183, 0.6301], ["Hf", 0.5582, 0.0624, 0.5675], ["O", 0.5094, 0.3877, 0.7478], ["O", 0.4366, 0.79, 0.8821], ["O", 0.1088, 0.1695, 0.481], ["O", 0.6112, 0.178, 0.9552], ["Hf", 0.5188, 0.4407, 0.8125], ["O", 0.9425, 0.203, 0.8111], ["O", 0.5546, 0.0274, 0.6358], ["Hf", 0.2154, 0.2255, 0.9485], ["O", 0.1032, 0.1802, 0.9922], ["O", 0.8193, 0.0087, 0.6944], ["O", 0.0526, 0.2965, 0.7026], ["O", 0.1936, 0.316, 0.5538], ["O", 0.5116, 0.5041, 0.6677], ["O", 0.1743, 0.8042, 0.9082], ["O", 0.4619, 0.4392, 0.5791], ["Hf", 0.3749, 0.4202, 0.9058], ["O", 0.6185, 0.1243, 0.4945], ["O", 0.933, 0.7628, 0.6973], ["O", 0.3101, 0.9409, 0.686], ["Hf", 0.9907, 0.7684, 0.6306], ["Hf", 0.6413, 0.0764, 0.9059], ["Hf", 0.3886, 0.5047, 0.7179], ["Hf", 0.0786, 0.2261, 0.76], ["O", 0.9776, 0.6284, 0.9052], ["O", 0.2183, 0.154, 0.6396], ["O", 0.3235, 0.3544, 0.4743], ["O", 0.6801, 0.7894, 0.6454], ["O", 0.4745, 0.0565, 0.8846], ["O", 0.5489, 0.6045, 0.8439], ["O", 0.2597, 0.0512, 0.9435], ["Sc", 0.8389, 0.8441, 0.9123], ["Hf", 0.5139, 0.3478, 0.6312], ["O", 0.8589, 0.1929, 0.5179], ["O", 0.7357, 0.9682, 0.9442], ["O", 0.9011, 0.8324, 0.9745], ["O", 0.7704, 0.8737, 0.522], ["O", 0.4366, 0.5626, 0.929], ["O", 0.4508, 0.262, 0.8127], ["Hf", 0.7282, 0.7735, 0.5789], ["O", 0.4701, 0.4838, 0.5008], ["O", 0.4897, 0.0917, 0.7154], ["O", 0.1373, 0.4707, 0.87], ["O", 0.9297, 0.3605, 0.5819], ["Hf", 0.8917, 0.5033, 0.8018], ["Hf", 0.1341, 0.6957, 0.5407], ["Hf", 0.2736, 0.7975, 0.7162], ["O", 0.0847, 0.6279, 0.6019], ["O", 0.2397, 0.1703, 0.729], ["Hf", 0.211, 0.2956, 0.6793], ["O", 0.1453, 0.7125, 0.6732], ["O", 0.264, 0.261, 0.8838], ["O", 0.106, 0.8414, 0.5827], ["Hf", 0.0405, 0.4765, 0.9278], ["O", 0.0854, 0.6056, 0.9789], ["O", 0.4642, 0.1945, 0.5949], ["Hf", 0.8028, 0.0817, 0.8135], ["Hf", 0.4304, 0.7266, 0.8222], ["O", 0.6172, 0.6283, 0.5964], ["O", 0.1185, 0.834, 0.7508], ["O", 0.9111, 0.4082, 0.8665], ["Hf", 0.3163, 0.8987, 0.9067], ["O", 0.5766, 0.8692, 0.717], ["Hf", 0.6704, 0.9437, 0.6727], ["O", 0.9762, 0.6419, 0.5187], ["O", 0.8072, 0.6524, 0.7997], ["O", 0.7246, 0.74, 0.8833], ["Hf", 0.7597, 0.8047, 0.8217], ["O", 0.1591, 0.6146, 0.4777], ["O", 0.2677, 0.7942, 0.5122], ["O", 0.577, 0.8818, 0.5751], ["O", 0.7573, 0.9704, 0.8612]]}, "structure_after_r2scan": {"lattice_angstrom": [[11.347, 0.0, 0.0], [0.0, 11.347, 0.0], [0.0, 0.0, 30.852]], "sites_fractional": [["Al", 0.0372, 0.0365, 0.4605], ["Ga", 0.2309, 0.2472, 0.4468], ["Al", 0.0318, 0.5363, 0.4698], ["Ga", 0.2594, 0.7291, 0.4561], ["Al", 0.5213, 0.0273, 0.4702], ["Ga", 0.7513, 0.2016, 0.4703], ["Al", 0.4471, 0.4497, 0.4497], ["Ga", 0.7646, 0.7578, 0.4746], ["As", 0.1099, 0.3894, 0.4105], ["As", 0.3797, 0.1178, 0.4159], ["As", 0.136, 0.8778, 0.4172], ["As", 0.382, 0.6186, 0.4071], ["As", 0.6324, 0.3623, 0.4223], ["As", 0.8793, 0.1189, 0.4137], ["As", 0.6246, 0.874, 0.4237], ["As", 0.8822, 0.6345, 0.4211], ["Al", 0.9961, 0.2523, 0.3674], ["Ga", 0.2545, 0.9975, 0.3678], ["Al", 0.0021, 0.7546, 0.3704], ["Ga", 0.2447, 0.498, 0.365], ["Al", 0.5042, 0.2491, 0.3699], ["Ga", 0.7473, 0.9937, 0.3702], ["Al", 0.5083, 0.7563, 0.3688], ["Ga", 0.7519, 0.5019, 0.373], ["As", 0.1246, 0.125, 0.3218], ["As", 0.3754, 0.375, 0.3218], ["As", 0.1246, 0.625, 0.3218], ["As", 0.3754, 0.875, 0.3218], ["As", 0.6246, 0.125, 0.3218], ["As", 0.8754, 0.375, 0.3218], ["As", 0.6246, 0.625, 0.3218], ["As", 0.8754, 0.875, 0.3218], ["Al", 0.0, 0.0, 0.2758], ["Ga", 0.25, 0.25, 0.2758], ["Al", 0.0, 0.5, 0.2758], ["Ga", 0.25, 0.75, 0.2758], ["Al", 0.5, 0.0, 0.2758], ["Ga", 0.75, 0.25, 0.2758], ["Al", 0.5, 0.5, 0.2758], ["Ga", 0.75, 0.75, 0.2758], ["As", 0.1246, 0.375, 0.2299], ["As", 0.3754, 0.125, 0.2299], ["As", 0.1246, 0.875, 0.2299], ["As", 0.3754, 0.625, 0.2299], ["As", 0.6246, 0.375, 0.2299], ["As", 0.8754, 0.125, 0.2299], ["As", 0.6246, 0.875, 0.2299], ["As", 0.8754, 0.625, 0.2299], ["Al", 0.0, 0.25, 0.1839], ["Ga", 0.25, 0.0, 0.1839], ["Al", 0.0, 0.75, 0.1839], ["Ga", 0.25, 0.5, 0.1839], ["Al", 0.5, 0.25, 0.1839], ["Ga", 0.75, 0.0, 0.1839], ["Al", 0.5, 0.75, 0.1839], ["Ga", 0.75, 0.5, 0.1839], ["As", 0.1246, 0.125, 0.1379], ["As", 0.3754, 0.375, 0.1379], ["As", 0.1246, 0.625, 0.1379], ["As", 0.3754, 0.875, 0.1379], ["As", 0.6246, 0.125, 0.1379], ["As", 0.8754, 0.375, 0.1379], ["As", 0.6246, 0.625, 0.1379], ["As", 0.8754, 0.875, 0.1379], ["Al", 0.0018, 0.0013, 0.0891], ["Ga", 0.2514, 0.2494, 0.0916], ["Al", 0.9912, 0.508, 0.0938], ["Ga", 0.2506, 0.7494, 0.0904], ["Al", 0.5032, 0.0017, 0.0917], ["Ga", 0.7445, 0.248, 0.0893], ["Al", 0.5, 0.5009, 0.0879], ["Ga", 0.7465, 0.7474, 0.0917], ["As", 0.1177, 0.3824, 0.0534], ["As", 0.3849, 0.1277, 0.0434], ["As", 0.126, 0.8705, 0.0418], ["As", 0.3731, 0.6285, 0.0403], ["As", 0.6237, 0.3732, 0.038], ["As", 0.868, 0.1201, 0.0423], ["As", 0.6227, 0.8718, 0.0462], ["As", 0.8649, 0.6203, 0.0438], ["Al", 0.9867, 0.2714, 0.005], ["Ga", 0.2763, 0.9811, 0.0007], ["Al", 0.0015, 0.7314, 0.9982], ["Ga", 0.2114, 0.5209, 0.0043], ["Al", 0.5071, 0.2423, 0.9889], ["Ga", 0.7842, 0.9483, 0.0013], ["Al", 0.4853, 0.7742, 0.9949], ["Ga", 0.7746, 0.4739, 0.9913], ["O", 0.3736, 0.6681, 0.6884], ["Hf", 0.0755, 0.7237, 0.8644], ["O", 0.4622, 0.9798, 0.5201], ["O", 0.2482, 0.6823, 0.8322], ["O", 0.585, 0.8275, 0.802], ["O", 0.0463, 0.0503, 0.7534], ["Sc", 0.2068, 0.9946, 0.7844], ["O", 0.2038, 0.5939, 0.7435], ["Hf", 0.4029, 0.2282, 0.7491], ["O", 0.2756, 0.3733, 0.7424], ["O", 0.9759, 0.959, 0.5018], ["Hf", 0.0743, 0.2939, 0.8537], ["O", 0.9405, 0.832, 0.8585], ["Hf", 0.5907, 0.5404, 0.5387], ["O", 0.5459, 0.7217, 0.5349], ["O", 0.5469, 0.3867, 0.8806], ["O", 0.3802, 0.8709, 0.9717], ["Hf", 0.4198, 0.8295, 0.5571], ["Hf", 0.0332, 0.2625, 0.535], ["Hf", 0.8755, 0.9974, 0.5507], ["O", 0.7272, 0.4167, 0.5437], ["Sc", 0.7786, 0.2743, 0.5794], ["Hf", 0.3201, 0.43, 0.5349], ["O", 0.4147, 0.5776, 0.7774], ["O", 0.7316, 0.1946, 0.8698], ["O", 0.9318, 0.5202, 0.7409], ["O", 0.7339, 0.0946, 0.5775], ["O", 0.862, 0.6542, 0.596], ["O", 0.3764, 0.0665, 0.7864], ["O", 0.0448, 0.9365, 0.6584], ["O", 0.2122, 0.4307, 0.9506], ["Hf", 0.145, 0.0029, 0.6103], ["O", 0.0578, 0.2798, 0.9176], ["O", 0.3962, 0.264, 0.6754], ["O", 0.256, 0.4597, 0.6597], ["O", 0.6441, 0.0794, 0.7841], ["O", 0.7153, 0.4962, 0.9315], ["O", 0.1752, 0.1735, 0.8146], ["O", 0.3507, 0.454, 0.8412], ["Hf", 0.88, 0.519, 0.5513], ["Hf", 0.7309, 0.3695, 0.8798], ["Sc", 0.5311, 0.6613, 0.6478], ["Hf", 0.5236, 0.9646, 0.7598], ["O", 0.2535, 0.5705, 0.5641], ["O", 0.2573, 0.9761, 0.849], ["O", 0.3872, 0.7157, 0.6085], ["O", 0.9155, 0.3889, 0.9733], ["Hf", 0.9509, 0.9329, 0.7195], ["O", 0.669, 0.3056, 0.6264], ["O", 0.3677, 0.8422, 0.7689], ["Hf", 0.213, 0.5223, 0.8063], ["Hf", 0.3533, 0.1375, 0.8474], ["O", 0.9825, 0.4185, 0.5037], ["O", 0.7457, 0.629, 0.5192], ["Hf", 0.39, 0.0781, 0.6548], ["O", 0.322, 0.9651, 0.5979], ["O", 0.0714, 0.3891, 0.7958], ["O", 0.8436, 0.9282, 0.7805], ["O", 0.5925, 0.7257, 0.9602], ["Hf", 0.5925, 0.6263, 0.9097], ["O", 0.3904, 0.2925, 0.9562], ["O", 0.0396, 0.6204, 0.8062], ["O", 0.844, 0.8843, 0.6044], ["Hf", 0.0387, 0.6561, 0.7369], ["O", 0.7134, 0.4257, 0.8193], ["O", 0.0251, 0.0993, 0.5747], ["Hf", 0.2471, 0.6155, 0.6317], ["Hf", 0.5611, 0.0684, 0.5689], ["O", 0.5045, 0.3854, 0.7483], ["O", 0.4363, 0.7915, 0.8802], ["O", 0.1112, 0.1664, 0.4809], ["O", 0.6107, 0.1841, 0.9536], ["Hf", 0.517, 0.4398, 0.8128], ["O", 0.9357, 0.2015, 0.81], ["O", 0.5585, 0.0493, 0.6386], ["Hf", 0.2156, 0.2233, 0.9485], ["O", 0.1042, 0.18, 0.9924], ["O", 0.8162, 0.0011, 0.6906], ["O", 0.0463, 0.2918, 0.7021], ["O", 0.1926, 0.3196, 0.5496], ["O", 0.5011, 0.4914, 0.667], ["O", 0.174, 0.8034, 0.9086], ["O", 0.4625, 0.4242, 0.5732], ["Hf", 0.3726, 0.4195, 0.9057], ["O", 0.6213, 0.1254, 0.4963], ["O", 0.9296, 0.7605, 0.6976], ["O", 0.3039, 0.9387, 0.6849], ["Hf", 0.9805, 0.768, 0.6305], ["Hf", 0.638, 0.0764, 0.9059], ["Hf", 0.3826, 0.5006, 0.7186], ["Hf", 0.0714, 0.225, 0.7601], ["O", 0.9811, 0.6271, 0.9031], ["O", 0.2148, 0.1495, 0.6394], ["O", 0.3379, 0.3539, 0.4737], ["O", 0.6762, 0.7621, 0.6445], ["O", 0.4703, 0.0541, 0.8859], ["O", 0.5471, 0.6046, 0.8433], ["O", 0.2578, 0.0493, 0.9431], ["Sc", 0.8341, 0.8469, 0.9119], ["Hf", 0.5068, 0.3405, 0.6289], ["O", 0.86, 0.1901, 0.5188], ["O", 0.7331, 0.971, 0.9444], ["O", 0.8992, 0.8328, 0.9741], ["O", 0.7721, 0.8606, 0.5233], ["O", 0.4334, 0.5631, 0.9279], ["O", 0.447, 0.261, 0.8138], ["Hf", 0.7123, 0.7563, 0.5764], ["O", 0.4532, 0.5233, 0.499], ["O", 0.4739, 0.0932, 0.7153], ["O", 0.1376, 0.4647, 0.8698], ["O", 0.9331, 0.3601, 0.5815], ["Hf", 0.8911, 0.5012, 0.8022], ["Hf", 0.1345, 0.6958, 0.542], ["Hf", 0.2705, 0.7955, 0.7155], ["O", 0.0834, 0.6338, 0.6027], ["O", 0.2332, 0.1684, 0.7299], ["Hf", 0.2054, 0.291, 0.6793], ["O", 0.1421, 0.7109, 0.6739], ["O", 0.2636, 0.2576, 0.8838], ["O", 0.0864, 0.8458, 0.5799], ["Hf", 0.039, 0.4756, 0.9275], ["O", 0.0831, 0.6056, 0.9784], ["O", 0.4516, 0.1902, 0.5939], ["Hf", 0.7956, 0.0813, 0.813], ["Hf", 0.4307, 0.7271, 0.8205], ["O", 0.6202, 0.5975, 0.5972], ["O", 0.1177, 0.8325, 0.7515], ["O", 0.9092, 0.4059, 0.8672], ["Hf", 0.316, 0.8974, 0.9063], ["O", 0.5882, 0.8871, 0.7087], ["Hf", 0.6821, 0.934, 0.658], ["O", 0.9836, 0.6365, 0.5172], ["O", 0.8093, 0.6521, 0.8005], ["O", 0.7215, 0.7403, 0.8828], ["Hf", 0.7557, 0.8039, 0.8211], ["O", 0.1727, 0.6026, 0.4809], ["O", 0.2822, 0.7841, 0.5158], ["O", 0.5837, 0.8943, 0.5859], ["O", 0.7505, 0.969, 0.8605]]}, "definitions": "The barrier for holes is the channel's valence edge less the insulator's, and that for electrons is the insulator's conduction edge less the channel's. By our own rule, the glass's valence edge passes over one filled level for every 20 anions, which in oxides usually puts it 0.2 to 0.7 eV under the highest, and with nitrogen can put it further. Its conduction edge passes over up to as many empty levels that are spread over fewer than ten atoms.", "run_times": ["r²SCAN and HSE06 on the channel's crystal in our DFT code (8 atoms): 41 s on 16 vCPUs (AMD EPYC).", "melt, quench and vibrations of the glass with PET-MAD, 6 runs (106 atoms): 2,211 to 2,326 s each on 4 vCPUs (AMD EPYC).", "r²SCAN relaxation of the glass in our DFT code, 6 runs (106 atoms): 157 to 809 s each on 16 vCPUs (AMD EPYC, Intel Xeon).", "levels of the glass in our DFT code, once with HSE06 and twice with dielectric-dependent PBE0, 6 runs (106 atoms): 526 to 819 s each on 16 vCPUs (AMD EPYC, Intel Xeon).", "melt and quench of the insulator on the channel with PET-MAD, 10 runs (227 atoms): 1,003 to 1,336 s each on 16 vCPUs (AMD EPYC).", "r²SCAN relaxation of the stack in our DFT code, 10 runs (227 atoms): 254 to 584 s each on 16 vCPUs (Intel Xeon)."]}